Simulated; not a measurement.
{"formula": "TmCuS2", "space_group": "Pnma", "property": "Pockels effect", "method": {"name": "the symmetry of the structure as r²SCAN relaxed it, within 0.03 Å", "program": "our DFT code", "known_error": "It is exact for that structure, but the relaxation can lose a weak distortion, and can't find one that the starting structure's symmetry forbids."}, "notes": ["The remaining notes are on the crystal's structure and ground state.", "Tm is calculated as trivalent, with its 4f electrons held in the core, so their moment and levels are left out. Its PAW file is pslibrary's, regenerated with an added f projector that was set by agreement with VASP.", "Tm's empty 4f level may really lie below the conduction band, and narrow the gap.", "r²SCAN puts Cu's and Ag's filled d levels too high, so such a compound's gap is typically 0.6 to 1.1 eV too narrow, and can close."], "structure": {"cell": {"a": 13.21, "b": 3.896, "c": 6.201}, "sites": [["Tm", "4c", 0.1342, 0.25, 0.0001], ["Cu", "4c", 0.455, 0.25, 0.8798], ["S", "4c", 0.2948, 0.25, 0.7391], ["S", "4c", 0.4602, 0.25, 0.2575]], "relaxed_in": "r²SCAN", "starting_structure": "a calculated one from the Materials Project"}, "values": {"largest_r_pm_per_V": 0.0, "largest_n3r_pm_per_V": 0.0, "largest_n3r_over_the_permittivity_along_the_field_pm_per_V": 0.0}, "ground_state": {"method": "r²SCAN", "program": "our DFT code", "energy_above_hull_meV_per_atom": 0, "magnetic_order_without_4f_moments": "none"}, "notes_on_the_results": {"notes": ["It is zero, since the crystal has an inversion centre.", "The remaining notes are on the crystal's structure and ground state.", "The crystal's relaxation began in space group P2_12_12_1 with 16 atoms in the primitive cell, and ended within 0.03 Å of the higher symmetry of space group Pnma."]}}